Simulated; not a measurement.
{"formula": "Sr2NdCu2NbO8", "space_group": "I4/mcm", "property": "relaxed structure and formation energy", "method": {"name": "r²SCAN", "program": "our DFT code", "known_error": "On compounds of trivalent lanthanides with 4f in the core in our tests, it missed measured volumes by 1.5% and five formation enthalpies by 0.1 eV per atom on average. Its competing phases and elements may have used any of our builds. Put on one zero, their energies agreed within 0.13 meV per atom in nine of ten, but about one magnetic run in fifty ended in another state."}, "notes": ["A learned potential took the relaxation's first steps, and DFT finished it. No distortion of lower symmetry was looked for, except any that an order of spins or orbitals brings, so the crystal may be unstable against one.", "The hull is built from a list of measured and predicted phases of these elements, in the same method. Most of those were relaxed by a learned potential and then loosely by DFT, which in a few left the potential's cell as it was.", "A label such as O1 counts that element's sites, in the structure's order.", "Nd is calculated as trivalent, with its 4f electrons held in the core, so their moment and levels are left out. Its PAW file is pslibrary's, regenerated with an added f projector that was set by agreement with VASP.", "Holding 4f in the core leaves false steps in formation energy from one lanthanide to the next. In our tests against measurement, and relative to La₂O₃, the sesquioxides in plain r²SCAN are bound too weakly by 0.4 eV for each Pr, 0.25 for Nd and 0.1 for Sm, and too strongly by up to 0.1 for Tb to Er and 0.2 for Tm. Gd's and Lu's, with 4f in the valence, are 0.15 and 0.2 too weak on that scale. The steps are smaller in alloys. The energy above the hull mostly cancels these steps. A frozen 4f shell overstates the lanthanides' contraction. In our r²SCAN tests against measured cells, insulators' volumes were typically 2% too large with Pr or Nd and 1 to 2% too small with Dy to Tm, against 0.5% too large with Y, La or Lu.", "r²SCAN can choose the wrong magnetic order, or give one to a crystal that really has none."], "caution": "Some of these results are doubtful; see the notes after them.", "structure": {"cell": {"a": 5.487, "c": 23.42}, "sites": [["Sr", "8g", 0, 0.5, 0.099], ["Nd", "4b", 0, 0.5, 0.25], ["Cu", "8f", 0, 0, 0.1779], ["Nb", "4c", 0, 0, 0], ["O", "8f", 0, 0, 0.0832], ["O", "8h", 0.1852, 0.6852, 0], ["O", "16l", 0.2484, 0.7484, 0.3162]], "relaxed_in": "r²SCAN", "before_relaxation": {"source": "a calculated one from the Open Quantum Materials Database", "space_group": "I4/mcm", "cell": {"a": 5.485, "c": 23.401}, "sites": [["Sr", "8g", 0, 0.5, 0.0996], ["Nd", "4b", 0, 0.5, 0.25], ["Cu", "8f", 0, 0, 0.1778], ["Nb", "4c", 0, 0, 0], ["O", "8f", 0, 0, 0.0843], ["O", "8h", 0.1784, 0.6784, 0], ["O", "16l", 0.244, 0.744, 0.3157]]}}, "values": {"formation_energy_eV_per_atom": -2.591, "energy_above_hull_meV_per_atom": 0, "band_gap_eV": 0.54, "gap_is_direct": false, "least_direct_gap_eV": 0.91, "density_g_per_cm3": 6.29, "volume_Å3_per_atom": 12.59, "magnetic_order_without_4f_moments": "antiferromagnetic", "kind_of_order_is_decided_in_this_method": true, "net_moment_without_4f_moments_μB_per_formula_unit": 0.0, "dimensions_of_bonding": 3, "is_polar": false, "nearest_neighbours_Å": {"Cu–O": 1.94, "Nb–O": 1.95, "Nd–O": 2.47, "Sr–O": 2.73}, "neighbours": {"Sr": "10 O (2 at 2.73, 6 at 2.77 and 2 at 2.79 Å) [2 more O at 3.37 Å]", "Nd": "8 O (4 at 2.47 and 4 at 2.49 Å) [NdO₈ cube]", "Cu": "5 O (4 at 1.94 and 1 at 2.22 Å) [CuO₅ square pyramid]", "Nb": "6 O (2 at 1.95 and 4 at 2.00 Å) [NbO₆ octahedron]", "O1": "1 Nb at 1.95 Å, 1 Cu at 2.22 Å (Nb–O–Cu 180°) and 4 Sr at 2.77 Å", "O2": "2 Nb at 2.00 Å (151° apart) and 2 Sr at 2.73 Å", "O3": "2 Cu at 1.94 Å (172° apart), 2 Nd at 2.47 and 2.49 Å and 2 Sr at 2.77 and 2.79 Å"}, "shortest_distances_of_other_pairs_Å": {"Nd–Cu": 3.22, "Sr–Cu": 3.31, "Cu–Cu": 3.38, "Sr–Nd": 3.54, "Sr–Nb": 3.59, "Sr–Sr": 3.88, "Nd–Nd": 3.88, "Nb–Nb": 3.88}, "lowest_mixture_of_other_formulas": [{"formula": "Sr5Nb4O15", "space_group": "P-3c1", "share_of_atoms": 0.429, "formation_energy_eV_per_atom": -3.215, "structure_is_from": "the Materials Project"}, {"formula": "Nd2CuO4", "space_group": "I4/mmm", "share_of_atoms": 0.25, "formation_energy_eV_per_atom": -2.826, "structure_is_from": "the Materials Project"}, {"formula": "SrCuO2", "space_group": "Cmcm", "share_of_atoms": 0.214, "formation_energy_eV_per_atom": -1.941, "structure_is_from": "the Materials Project"}, {"formula": "CuO", "space_group": "C2/c", "share_of_atoms": 0.107, "formation_energy_eV_per_atom": -0.771, "structure_is_from": "the Materials Project"}], "energy_above_that_mixture_meV_per_atom": -8}, "notes_on_the_results": {"notes": ["Through its 10 O, Sr shares faces with 4 Sr, 1 Nd and 4 Cu, edges with 1 Sr and 4 Nb, and corners with 4 Sr and 4 Nd. Through its 8 O, Nd shares faces with 2 Sr, edges with 4 Nd and 8 Cu, and corners with 8 Sr. Through its 5 O, Cu shares faces with 4 Sr, edges with 4 Nd, and corners with 4 Cu (Cu–O–Cu 172°) and 1 Nb. Through its 6 O, Nb shares edges with 8 Sr, and corners with 2 Cu and 4 Nb (Nb–O–Nb 151°).", "The formation energy is relative to fcc Sr (ferromagnetic in r²SCAN, unlike the real metal; the moments lower that metal by about 8 meV per Sr atom), double hcp Nd, fcc Cu, bcc Nb and O₂ molecules.", "Another structure of this formula, one from the Materials Project in space group C2/m, is level with the crystal, and has nearly the same volume.", "The band gap is indirect, from the zone-boundary point k = (0.5, 0, 0.5) to the zone-boundary point k = (0.5, 0.5, 0). The least direct gap lies at the zone-boundary point k = (0.5, 0.5, 0). Here k is in the reciprocal axes of the conventional cell.", "Without a U, the gap in r²SCAN of a compound with moments on an open d shell can be several times too narrow."]}, "run_times": {"relaxation_and_ground_state": ["The learned potential PET-OMat, first guess at the structure, which DFT may not use (28 atoms): 8 s on 4 vCPUs (AMD EPYC).", "Our DFT code, r²SCAN single point, 4 runs (28 atoms): from 16 s (72 k-points, light settings) to 25 s (25 k-points, spin-polarised) on 4 vCPUs (AMD EPYC), summing to 85 s.", "Our DFT code, r²SCAN single point, 9 runs: from 11 s (28 atoms, 72 k-points, spin-polarised, light settings) to 67 s (56 atoms, 36 k-points, spin-polarised, light settings) on 16 vCPUs (AMD EPYC), summing to 3.9 min.", "Our DFT code, r²SCAN relaxation, 6 runs (28 atoms, 100 k-points, spin-polarised): from 25 s (7 steps) to 39 s (5 steps) on 16 vCPUs (AMD EPYC), summing to 3.2 min.", "Our DFT code, r²SCAN single point (28 atoms, 72 k-points, spin-polarised, light settings): 3.1 min on 16 vCPUs (AMD EPYC).", "Our DFT code, r²SCAN single point with band energies, 6 runs (28 atoms, 100 k-points, spin-polarised): from 23 s (bands at 15 k-points) to 60 s (bands at 80 k-points) on 16 vCPUs (AMD EPYC), summing to 3.4 min.", "Together these used 3.7 vCPU-hours."]}}